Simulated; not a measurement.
{"formula": "Sr2Ni4InGe3", "space_group": "P-4m2", "property": "Bader charges", "method": {"name": "r²SCAN, with Bader's analysis of the density", "program": "our DFT code", "known_error": "In our tests on over 100 crystals, our DFT code's and VASP's mean charges of an element differed by 0.01 e in the median, and by about 0.3 e at most, in perchlorates, where our DFT code's match a calculation with all the electrons."}, "notes": ["Sites are numbered by element in the order of the structure's list, and are given only where an element's atoms differ by 0.05 e or more.", "A Bader charge is not an oxidation state: in a salt it's usually smaller, and in an alloy it also counts how the atoms share the space.", "Our own script averages the atoms' charges, and gives any maximum of the density on a bond between two like atoms of a non-metal or metalloid to those atoms.", "Electrons between the atoms, as in an electride, count as an atom's unless the density has a maximum there."], "structure": {"cell": {"a": 4.262, "c": 9.925}, "sites": [["Sr", "2g", 0, 0.5, 0.2402], ["Ni", "1a", 0, 0, 0], ["Ni", "1b", 0.5, 0.5, 0], ["Ni", "2g", 0, 0.5, 0.6416], ["In", "1c", 0.5, 0.5, 0.5], ["Ge", "1d", 0, 0, 0.5], ["Ge", "2g", 0, 0.5, 0.886]], "relaxed_in": "r²SCAN", "starting_structure": "a calculated one from the Alexandria database"}, "values": {"mean_charges_e": {"Sr": 1.36, "Ni": -0.4, "In": 0.16, "Ge": -0.42}, "charges_of_unlike_sites_e": {"Ni1": -0.29, "Ni2": -0.29, "Ni3": -0.52}, "mean_basin_volumes_Å3": {"Sr": 17.4, "Ni": 16.1, "In": 20.2, "Ge": 20.2}}, "ground_state": {"method": "r²SCAN", "program": "our DFT code", "energy_above_hull_meV_per_atom": 78, "magnetic_order": "none"}, "run_times": {"this_property": ["Our DFT code, r²SCAN single point with Bader charges (10 atoms, 486 k-points): 43 s on 4 vCPUs (AMD EPYC)."]}}